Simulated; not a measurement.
{"material": "amorphous Zr₆₁Ti₃₉ oxide", "family": "optical oxide films and glasses", "design": {"base": "Zr", "second": "Ti", "second_percent": 39, "third": null, "third_percent": 0, "fourth": null, "fourth_percent": 0}, "nominal_atomic_percent": {"O": 66.67, "Ti": 13.0, "Zr": 20.33}, "method": "One cell of this glass, which learned potentials quenched from the melt and DFT then relaxed. One cell's values scatter about the glass's. Springs kept the hot anions from pairing. So fast a quench leaves more disorder than a real glass has, and the composition may really crystallise or unmix. VASP then calculated the cells in r²SCAN+rVV10 at one k-point, without spin. A cell counts as relaxed if no force is over 0.15 eV/Å. A learned potential proposes how the ions follow a strain or a field, and directions in which it slides are pinned. That can leave one cell's modulus a fifth too high. The moduli are Voigt's averages, an upper bound. Neighbours are counted within 1.32 times the cation's usual distance to its three nearest anions, and their means are over the cations. The mean bond length averages each kind of bond's median. The formation energy is from the elements' crystals and molecules, whose runs had their own cutoff and k-meshes, with no correction. The electrons' responses are plain r²SCAN's. The spectrum is of independent electrons on a finer mesh, with the empty bands raised by HSE06's shift. Tauc's line is fitted where α is 30,000 to 200,000 per cm, and no gap is given where it ends well below the cells' lowest transitions. The index is at 633 nm, from ε∞ in a finite field, with that spectrum's dispersion.", "check_against_measurements": {"summary": "Against measurements on dense films and bulk glasses of oxides and oxynitrides, this method's mean error, and its root-mean-square error in a change, were: density 1% low and 5% (45 cases); Young's modulus 18% low and 21% (29 cases); index 1% high and 3% (34 cases); dielectric constant κ 3% low and 37% (76 cases); Tauc gap 13% low and 23% (31 cases, and 1 with no value). Over amorphous materials of all sorts, they were 1% high and 2% for 50 bond lengths, and 1% high and 13% for 53 coordination numbers. No formation energy or thermal conductivity was compared.", "properties": {"density": {"bar": "met", "least_change_taken_as_resolved": "12%"}, "Young's modulus": {"bar": "missed, with an error in a change of 21% (23% among films), against a bar of 11% and 64% for predicting no change", "least_change_taken_as_resolved": "26%"}, "refractive index": {"bar": "missed, with an error in a change of 4.1% among films, against a bar of 3.5% and 19% for predicting no change", "least_change_taken_as_resolved": "7%"}, "dielectric constant κ": {"bar": "missed, with an error in a change of 37% (45% among films), against a bar of 15% and 90% for predicting no change", "least_change_taken_as_resolved": "57%"}, "Tauc gap": {"bar": "missed, with an error in a change of 23%, against a bar of 9% and 39% for predicting no change", "least_change_taken_as_resolved": "26%"}, "mean bond length": {"bar": "missed, with an error in a change of 2.7% among films, against a bar of 2% and 22% for predicting no change", "least_change_taken_as_resolved": "4%"}, "mean coordination number": {"bar": "missed, with an error in a change of 13% (15% among films), against a bar of 10% and 69% for predicting no change", "least_change_taken_as_resolved": "17%"}}}, "known_limit": "In the comparison with measurements, five of nine films with much La or Zr had a calculated κ of 1.6 to 1.8 times the measured one, though two of LaLuO₃ had a third too little. So a rise in κ that comes from adding either may not be real.", "atoms_in_the_cell": {"O": 68, "Ti": 13, "Zr": 21}, "density_g_per_cm3": 5.023, "youngs_modulus_gpa": 151.605, "mean_coordination": 6.382, "mean_bond_length_angstrom": 2.073, "formation_energy_ev_per_atom": -3.533, "static_dielectric_constant": 25.78, "refractive_index": 2.298, "tauc_gap_ev": 4.242, "bulk_modulus_gpa": 126.737, "shear_modulus_gpa": 58.281, "electronic_dielectric_constant": 5.043, "hse06_gap_between_levels_at_gamma_ev": 4.293, "failures": [], "structure_from_the_learned_potential": {"cubic_cell_side_angstrom": 10.622, "positions_angstrom": {"O": [[7.058, 6.1, 8.576], [5.816, 6.177, 1.179], [1.249, 0.253, 2.037], [1.141, 7.15, 0.426], [5.843, 3.818, 2.416], [4.527, 9.421, 6.745], [5.124, 0.36, 9.037], [4.483, 9.498, 2.272], [7.664, 6.727, 4.552], [6.085, 0.641, 6.139], [8.559, 4.319, 3.636], [3.118, 10.576, 0.493], [8.736, 6.959, 2.22], [5.812, 9.214, 4.51], [5.143, 1.097, 3.679], [10.345, 8.773, 1.705], [2.465, 8.938, 8.957], [8.387, 7.156, 10.374], [10.566, 4.994, 0.98], [10.605, 7.25, 4.234], [1.759, 9.667, 6.577], [1.531, 2.572, 4.313], [4.55, 5.693, 9.695], [10.117, 3.872, 5.661], [0.18, 9.855, 9.743], [2.947, 4.847, 5.141], [2.268, 1.551, 8.808], [7.191, 8.285, 6.646], [5.787, 0.813, 0.87], [4.311, 6.528, 7.15], [0.216, 1.438, 7.009], [1.323, 4.267, 7.96], [6.883, 2.985, 5.148], [8.19, 3.574, 7.308], [10.505, 7.196, 8.776], [9.117, 6.395, 6.575], [7.975, 4.749, 1.004], [8.774, 10.44, 0.897], [0.195, 9.824, 4.425], [3.676, 7.761, 4.602], [10.235, 2.106, 9.569], [3.708, 4.039, 7.628], [9.682, 4.552, 9.28], [5.316, 8.458, 9.082], [9.928, 8.759, 6.925], [3.304, 1.084, 6.228], [2.349, 4.319, 10.451], [3.311, 5.35, 2.282], [7.981, 0.814, 7.79], [9.911, 1.493, 4.422], [1.586, 7.071, 6.293], [6.701, 8.814, 1.294], [7.917, 9.326, 9.077], [3.199, 2.568, 2.289], [2.25, 6.538, 8.563], [2.825, 10.446, 4.101], [7.803, 2.024, 10.295], [2.006, 7.862, 2.681], [6.217, 4.03, 10.039], [0.837, 4.763, 3.296], [7.657, 1.286, 2.926], [5.826, 2.639, 8.002], [6.26, 5.334, 6.161], [5.462, 6.426, 3.631], [10.023, 2.387, 2.066], [8.373, 9.447, 3.515], [3.689, 7.903, 0.407], [4.219, 2.711, 10.238]], "Ti": [[10.265, 3.238, 3.87], [4.481, 10.603, 5.235], [1.055, 8.171, 7.718], [2.79, 3.22, 9.037], [6.417, 2.447, 3.49], [2.462, 4.027, 3.549], [3.849, 7.309, 9.225], [3.033, 0.683, 2.291], [7.059, 2.105, 6.832], [2.697, 5.511, 6.825], [6.993, 5.723, 10.438], [8.537, 8.444, 1.055], [5.987, 1.956, 10.006]], "Zr": [[4.015, 7.38, 2.533], [1.445, 9.206, 0.481], [4.977, 9.65, 0.191], [3.15, 0.004, 7.959], [9.088, 8.179, 5.12], [9.805, 0.251, 2.734], [10.214, 3.201, 7.696], [7.196, 5.663, 2.775], [6.428, 9.86, 7.691], [5.571, 7.283, 5.489], [4.368, 4.346, 0.86], [0.219, 6.617, 2.214], [0.76, 5.572, 9.782], [1.12, 0.835, 5.402], [8.581, 7.497, 8.245], [9.145, 0.377, 9.573], [1.739, 8.405, 4.662], [6.494, 10.153, 2.874], [8.253, 4.892, 5.655], [5.598, 4.759, 7.988], [9.371, 3.363, 0.394]]}}, "structure_relaxed_by_dft": {"cubic_cell_side_angstrom": 10.623, "positions_angstrom": {"O": [[7.055, 6.092, 8.601], [5.785, 6.204, 1.211], [1.243, 0.256, 2.041], [1.161, 7.142, 0.432], [5.839, 3.83, 2.43], [4.551, 9.402, 6.732], [5.133, 0.359, 9.033], [4.494, 9.495, 2.277], [7.682, 6.723, 4.544], [6.086, 0.64, 6.128], [8.568, 4.319, 3.62], [3.13, 10.592, 0.518], [8.75, 6.94, 2.228], [5.825, 9.222, 4.497], [5.117, 1.091, 3.664], [10.361, 8.763, 1.701], [2.465, 8.945, 8.961], [8.358, 7.173, 10.394], [10.562, 4.995, 0.978], [10.619, 7.237, 4.243], [1.766, 9.664, 6.574], [1.544, 2.557, 4.282], [4.575, 5.716, 9.717], [10.103, 3.866, 5.646], [0.189, 9.852, 9.754], [2.907, 4.839, 5.168], [2.268, 1.516, 8.793], [7.201, 8.282, 6.637], [5.793, 0.821, 0.874], [4.307, 6.521, 7.169], [0.221, 1.459, 7.0], [1.317, 4.289, 7.94], [6.884, 2.997, 5.137], [8.173, 3.58, 7.306], [10.51, 7.208, 8.8], [9.119, 6.382, 6.59], [7.955, 4.771, 0.99], [8.772, 10.444, 0.897], [0.18, 9.811, 4.436], [3.68, 7.767, 4.607], [10.225, 2.121, 9.569], [3.704, 4.042, 7.678], [9.675, 4.575, 9.27], [5.33, 8.473, 9.071], [9.937, 8.749, 6.926], [3.319, 1.064, 6.214], [2.356, 4.318, 10.453], [3.3, 5.361, 2.298], [7.986, 0.822, 7.782], [9.928, 1.49, 4.409], [1.586, 7.077, 6.316], [6.696, 8.83, 1.256], [7.942, 9.325, 9.048], [3.225, 2.603, 2.263], [2.263, 6.54, 8.583], [2.822, 10.435, 4.091], [7.798, 2.035, 10.29], [2.016, 7.88, 2.674], [6.182, 4.024, 10.08], [0.832, 4.757, 3.294], [7.649, 1.289, 2.953], [5.831, 2.643, 8.005], [6.259, 5.343, 6.169], [5.46, 6.423, 3.652], [10.004, 2.395, 2.064], [8.378, 9.414, 3.457], [3.684, 7.926, 0.398], [4.199, 2.683, 10.238]], "Ti": [[10.256, 3.243, 3.845], [4.487, 10.578, 5.199], [1.049, 8.185, 7.727], [2.787, 3.185, 9.055], [6.391, 2.443, 3.495], [2.462, 4.026, 3.557], [3.866, 7.316, 9.214], [3.032, 0.698, 2.291], [7.054, 2.096, 6.824], [2.664, 5.496, 6.857], [6.947, 5.753, 10.458], [8.546, 8.433, 1.099], [5.992, 1.97, 9.996]], "Zr": [[4.031, 7.377, 2.528], [1.477, 9.194, 0.494], [4.994, 9.657, 0.188], [3.176, 10.61, 7.94], [9.094, 8.179, 5.114], [9.816, 0.244, 2.728], [10.199, 3.218, 7.689], [7.185, 5.655, 2.785], [6.45, 9.863, 7.684], [5.564, 7.294, 5.508], [4.342, 4.324, 0.87], [0.238, 6.616, 2.222], [0.769, 5.578, 9.79], [1.114, 0.835, 5.4], [8.586, 7.478, 8.258], [9.162, 0.365, 9.574], [1.744, 8.398, 4.663], [6.501, 10.16, 2.85], [8.253, 4.893, 5.645], [5.6, 4.763, 7.988], [9.359, 3.384, 0.386]]}}, "run_times": ["melt and quench on the learned potential PET-MAD-S 1.6, 6 runs (99 to 102 atoms): 6,773 to 9,189 s each on 4 vCPUs (AMD EPYC).", "r²SCAN+rVV10 relaxation in VASP, 6 runs (99 to 102 atoms): 371 to 1,358 s each on 16 vCPUs (AMD EPYC, Intel Xeon).", "r²SCAN response to a field in VASP, 4 runs (99 to 102 atoms): 1,044 to 1,435 s each on 16 vCPUs (Intel Xeon).", "r²SCAN+rVV10 force constants in VASP, 4 runs (99 to 102 atoms): 698 to 1,216 s each on 16 vCPUs (AMD EPYC, Intel Xeon).", "r²SCAN+rVV10 elastic constants in VASP, 6 runs (99 to 102 atoms): 829 to 1,401 s each on 16 vCPUs (AMD EPYC, Intel Xeon).", "HSE06 levels in VASP, 4 runs (99 to 102 atoms): 187 to 759 s each on 16 vCPUs (AMD EPYC, Intel Xeon).", "r²SCAN optical spectrum in VASP, 4 runs (99 to 102 atoms): 704 to 1,151 s each on 16 vCPUs (AMD EPYC, Intel Xeon)."]}